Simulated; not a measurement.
{"formula": "Nb4AuC2Sb", "space_group": "P-6m2", "property": "orbital make-up of the electronic states", "method": {"name": "r²SCAN, with Löwdin's projections of the states", "program": "our DFT code", "known_error": "In our tests on 61 crystals, our DFT code and VASP agreed within 0.05 eV on a centre and 1 point on a share nine times in ten, but another choice of orbitals often changes a share by 10 to 60% of itself, and typically moves a centre by 0.1 eV, or by 0.3 for an early metal's d and 0.7 for a metal's p."}, "notes": ["Our DFT code projects the states on free atoms' orbitals, made orthogonal by Löwdin's method, and our own script averages over energy, so counts and shares are approximate.", "A shell's centre is the mean energy of the middle 80% of its filled states, over all its element's atoms, and its marks are the means around their 10% and 90% points. Its count includes its share of the bonds, so a formally empty shell has one too.", "Energies are from the Fermi level, and states are counted down to −12 eV, or −17 for Nb 4d, C 2p, Sb 5s and Sb 5p. A shell may have gaps between its marks, so its centre is a mean and needn't be a level. Weight in a distant band can pull a mark far out, and the centre too.", "Densities of states are of both spins, and are converged to about 5%, except beside narrow peaks and in dips. Those at the Fermi level are averaged over about 0.1 eV, so beside a steep edge they take in its tail.", "The rest of the states lies in shells that aren't named, such as most elements' outer s, or in no orbital, as between the atoms. Most metals' empty p shells aren't projected on, so their neighbours' counts and shares take in part of that weight.", "These states are calculated without spin–orbit coupling, which would split Au 5d and Sb 5p."], "structure": {"cell": {"a": 3.281, "c": 13.266}, "sites": [["Nb", "2g", 0, 0, 0.3353], ["Nb", "2h", "1/3", "2/3", 0.1648], ["Au", "1a", 0, 0, 0], ["C", "2i", "2/3", "1/3", 0.2481], ["Sb", "1d", "1/3", "2/3", 0.5]], "relaxed_in": "r²SCAN", "starting_structure": "a calculated one from the Open Quantum Materials Database"}, "values": {"filled_shells": {"Nb 4d": {"electrons_per_atom": 4.1, "centre_eV": -3.25, "lower_mark_eV": null, "upper_mark_eV": -0.6}, "Au 5d": {"electrons_per_atom": 9.5, "centre_eV": -4.64, "lower_mark_eV": -5.7, "upper_mark_eV": -3.0}, "C 2p": {"electrons_per_atom": 3.2, "centre_eV": -4.58, "lower_mark_eV": -6.1, "upper_mark_eV": -3.1}, "Sb 5s": {"electrons_per_atom": 1.5, "centre_eV": -10.31, "lower_mark_eV": -12.5, "upper_mark_eV": -5.6}, "Sb 5p": {"electrons_per_atom": 3.4, "centre_eV": -4.07, "lower_mark_eV": -7.5, "upper_mark_eV": -1.0}}, "states_at_the_fermi_level_per_eV_per_atom": 0.35, "mean_states_per_eV_per_atom_in_ranges_from_the_fermi_level": {"−1.5 to 0 eV": 0.51, "−0.3 to 0 eV": 0.34, "0 to 0.3 eV": 0.33, "0 to 1.5 eV": 0.56}, "shares_at_the_fermi_level_percent": {"Nb 4d": 81, "Au 5d": 4, "Sb 5p": 3, "C 2p": 3, "the rest": 9}, "states_at_the_fermi_level_per_eV_per_atom_of_its_element": {"Nb 4d": 0.56, "Au 5d": 0.1, "C 2p": 0.048, "Sb 5s": 0.01, "Sb 5p": 0.097}}, "ground_state": {"method": "r²SCAN", "program": "our DFT code", "energy_above_hull_meV_per_atom": 52, "magnetic_order": "none"}, "notes_on_the_results": {"notes": ["Part of Nb 4d lies far down, among the s bands, which pull its lower mark down to −7.9 eV, so that isn't given as a value.", "Within 1.5 eV of the Fermi level the density of states, per eV and atom and averaged over about 0.1 eV, is highest (0.76) at −0.75 eV. It stays above half of that from −1.13 to −0.23 eV. Within 1.5 eV of the Fermi level it is lowest (0.29) at −0.10 eV."]}, "run_times": {"this_property": ["Our DFT code, r²SCAN single point with density of states (8 atoms, 432 k-points, 2,645-point k-mesh for the density of states): 42 s on 4 vCPUs (AMD EPYC)."]}}